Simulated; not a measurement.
{"step": "cyclo[CCH2CH2CHCHCH2CH2CH]* → cyclo[CCH2CH2CHCCH2CH2CH]* + H*", "face": "Ir(111)", "about": "Part of a network of reactions for the thermal atomic layer deposition of Ir on itself. The slab was cut from the crystal at rev-vdW-DF2's lattice (a = 3.859 Å), and is 11.1 Å thick, with its lowest 67% of atoms held. In rev-vdW-DF2's tests of this slab with Cl, CO and an adatom, a finer k-mesh than the energies' moved an energy of adsorption by up to 0.02 eV (1.0%), a wider cell (where the site was the same) by 0.05 eV (2.3%), and more held layers by 0.06 eV (2.9%), where the percentages are of those energies' mean size.", "method": "Plane-wave PAW DFT in our DFT code. rev-vdW-DF2 made the structures and vibrations, from starts that learned potentials proposed, and r²SCAN+rVV10, optB88-vdW and RPBE are single points on those structures. optB88-vdW is close kin to rev-vdW-DF2, so their agreement shows little, and RPBE has no dispersion, so it binds large fragments too weakly. A star marks what is adsorbed. Each fragment is alone in its cell on a clean face, where a film that grows is crowded and rough. Energies are electronic, with no zero-point energy unless they say so. The slab is Ir96, with its lowest 64 atoms held, in a cell of 1.03 nm² by 30 Å, with a dipole correction. Its k-mesh is 2×2 shifted for structures and 3×3 shifted for energies, which are extrapolated from a Gaussian smearing of 0.2 eV. Each energy had a search for lower electronic states. rev-vdW-DF2's also tested for a magnet, and the other methods have spin only where it found one. Wavenumbers are with the slab held still, so by the reduced mass the stretch of a bond to one of its atoms is too low, by up to about half where that atom is much the lighter. Reactants and products are each at their lowest found, and apart, from runs that aren't among those timed here. Atoms count as bonded within 1.22 times the sum of their covalent radii plus 0.1 Å, and hollows of different stacking aren't told apart.", "search": "The learned potential PET-MAD began 18 scans and 40 guesses with the bonds half made, and refined the lowest, which it also tried at 24 other places. Another learned potential climbed from 32 copies of the lowest tops. DFT tried 2 of the lowest paths, and a lower one may exist. Moves between sites and conformers are taken to be faster than the step. One calculator jumped between all these structures, which is the likely cause of any warning on its trajectory's energy.", "known_errors": ["Against 15 barriers of small molecules on Ru, Rh, Ir and NiAl, derived from measurements (three are those of functionals that match molecular beams, one of them RPBE), the mean absolute error was 0.41 eV (46% of the mean size) in rev-vdW-DF2, 0.50 (55%) in r²SCAN+rVV10, 0.35 (39%) in optB88-vdW and 0.16 (18%) in RPBE. On average rev-vdW-DF2 put the 7 from the gas 0.56 eV (77%) too low, the 5 splittings on the surface 0.29 eV (31%) too low and the 3 recombinations 0.28 eV (22%) too high. In rev-vdW-DF2, 29 differences between them of over 0.2 eV (0.87 on average) were 58% off, and 86% had the right sign. So rev-vdW-DF2 missed our pass mark (0.2 eV and 25%, with differences under 50% off and 85% right in sign). RPBE met it. Trends between faces are barely tested. No measured case had a halogen, a precursor or a large ligand, or was on Mo or a silicide.", "A random 162 steps were searched again on PET-MAD alone, about three times as hard and from another seed. In rev-vdW-DF2 its top was over 0.1 eV lower (about 14% of a typical barrier) in 24, and that much higher in 11. Only 10 of the lower ones were converged saddles that lead to the products, and those were at most 0.5 eV lower.", "As a test of the program alone, VASP made r²SCAN+rVV10 single points on the same structures for 1099 steps of smaller fragments without spin. Its barriers differed from our DFT code's by a mean 0.004 eV (0.6% of their mean size), and by at most 0.03."], "outcome": "The top is a saddle that was converged on DFT's forces, with a negative curvature along its mode. DFT relaxations from its two sides gave the structures before and after it. Those could stop at 0.05 eV/Å, so either may be a shelf and no true minimum.", "top_above_the_reactants_eV": {"rev-vdW-DF2": 0.14, "r²SCAN+rVV10": 0.07, "optB88-vdW": 0.25, "RPBE": 0.3, "range": "0.23 eV, 121% of their mean size (0.18 eV without RPBE)"}, "reaction_energy_eV": {"rev-vdW-DF2": -0.47, "r²SCAN+rVV10": -0.57, "optB88-vdW": -0.37, "RPBE": -0.28, "range": "0.29 eV, 69% of their mean size (0.20 eV without RPBE)", "signs": "agree"}, "rates": {"about": "By transition-state theory, at kT/h over the highest in free energy of the top and the two sides, with no tunnelling, diffusion or count of equivalent paths. Where two fragments meet, a constant is per site, and is to be multiplied by both coverages. The adsorbate's atoms vibrate harmonically on a rigid slab, with imaginary modes and those under 50 cm⁻¹ raised to that, which understates the entropy of what is loosely bound.", "°C": [200, 300, 400], "forward": {"rev-vdW-DF2_zero_point_change_to_the_top_eV": -0.15, "rev-vdW-DF2_prefactor_over_the_top_at_300_°C_per_s": "3.8e+12", "log10_rate_constant_per_s": {"rev-vdW-DF2": [12.6, 12.7, 12.7], "r²SCAN+rVV10": [13.0, 13.1, 13.1], "optB88-vdW": [11.4, 11.7, 11.8], "RPBE": [10.9, 11.2, 11.5], "range": [2.1, 1.9, 1.6], "range_without_RPBE": [1.6, 1.4, 1.3]}}, "backward": {"rev-vdW-DF2_zero_point_change_to_the_top_eV": 0.02, "rev-vdW-DF2_prefactor_over_the_top_at_300_°C_per_s": "5.0e+12", "log10_rate_constant_per_s": {"rev-vdW-DF2": [6.0, 7.1, 8.0], "r²SCAN+rVV10": [5.3, 6.7, 7.7], "optB88-vdW": [5.8, 7.0, 7.9], "RPBE": [6.3, 7.4, 8.2], "range": [1.0, 0.7, 0.5], "range_without_RPBE": [0.7, 0.4, 0.3]}}}, "in_rev-vdW-DF2": {"apart": {"cyclo[CCH2CH2CHCHCH2CH2CH]*": "C to 2 Ir; C to 1 Ir (×3)", "cyclo[CCH2CH2CHCCH2CH2CH]*": "C to 2 Ir (×2); C to 1 Ir (×2)", "H*": "H to 1 Ir"}, "along_the_path": {"before": {"eV_against_the_top_on_the_structures_mesh": -0.02, "parting_C10–H11_Å": 1.25, "bonded": "C to 2 Ir (×2); C to 1 Ir (×2); H to 1 Ir"}, "top": {"eV_against_the_top_on_the_structures_mesh": 0.0, "parting_C10–H11_Å": 1.4, "bonded": "C to 2 Ir (×2); C to 1 Ir (×2); H to 1 Ir"}, "after": {"eV_against_the_top_on_the_structures_mesh": -0.51, "parting_C10–H11_Å": 2.77, "bonded": "C to 2 Ir (×2); C to 1 Ir (×2); H to 2 Ir"}}, "at_the_top": {"bonds_to_the_slab_Å": {"C1–Ir(s)": [2.05, 2.12], "C2–Ir(s)": [2.19], "C10–Ir(s)": [2.12, 2.22], "H11–Ir(s)": [1.67], "C12–Ir(s)": [2.19]}, "own_bonds_Å": {"C1–C2": 1.49, "C2–C4": 1.53, "C4–C7": 1.54, "C7–C10": 1.54, "C10–H11": 1.4, "C10–C12": 1.5, "C12–C14": 1.53, "C1–C17": 1.53, "C14–C17": 1.54}, "bader_charge_e": -0.32, "bader_charges_e": {"C1": -0.22, "C2": -0.07, "C4": 0.05, "C7": 0.03, "C10": -0.19, "C12": -0.07, "C14": 0.05, "C17": 0.02}, "work_function_eV": {"clean": 5.75, "with_it": 4.4}, "d_band_centre_of_the_bonded_atoms_when_clean_eV": -2.13, "largest_move_of_a_slab_atom_Å": 0.19, "wavenumbers_cm-1": "396i 135 180 200 224 234 249 267 343 371 418 459 495 565 572 643 659 727 762 783 824 853 859 937 952 954 970 993 1022 1069 1100 1116 1152 1161 1181 1206 1232 1252 1259 1291 1310 1314 1387 1389 1414 1428 1946 2611 2777 2883 2887 2899 2904 2913 2916 2964 2965", "structure_Å": "C1 0.00 0.00 1.67; C2 1.16 -0.80 2.14; H3 1.96 -0.17 2.59; C4 0.76 -1.88 3.14; H5 1.64 -2.48 3.42; H6 0.46 -1.34 4.06; C7 -0.37 -2.85 2.74; H8 -0.84 -3.25 3.66; H9 0.11 -3.73 2.25; C10 -1.47 -2.37 1.78; H11 -2.10 -3.62 1.73; C12 -2.63 -1.51 2.18; H13 -3.44 -2.09 2.68; C14 -2.19 -0.38 3.11; H15 -1.86 -0.86 4.05; H16 -3.06 0.24 3.37; C17 -1.08 0.56 2.59; H18 -1.60 1.40 2.05; H19 -0.60 1.07 3.45; Ir(s) -0.75 -1.25 0.13; Ir(s) 0.60 1.12 0.06; Ir(s) 2.01 -1.26 0.17; Ir(s) -2.09 -3.62 0.06; Ir(s) -3.48 -1.19 0.19"}}, "run_times": ["a search for a fragment's poses with the learned potential PET-MAD (115 atoms): 822 s on 16 vCPUs (AMD EPYC).", "a search for a step's saddles with the learned potential PET-MAD (115 atoms): 1,317 s on 16 vCPUs (AMD EPYC).", "rev-vdW-DF2 search for a saddle and its ends in our DFT code, with the learned potential PET-MAD choosing the steps (115 atoms): 939 s on 16 vCPUs (AMD EPYC).", "rev-vdW-DF2 relaxation of a slab in our DFT code (96 atoms): 58 s on 16 vCPUs (AMD EPYC).", "rev-vdW-DF2 single point on a slab in our DFT code, with a search for lower electronic states, 3 runs (96 to 115 atoms): 37 to 670 s each on 16 vCPUs (AMD EPYC).", "r²SCAN+rVV10 single point on a slab in our DFT code, with a search for lower electronic states, 2 runs (96 to 115 atoms): 276 to 354 s each on 16 vCPUs (AMD EPYC).", "optB88-vdW single point on a slab in our DFT code, with a search for lower electronic states, 2 runs (96 to 115 atoms): 70 to 113 s each on 16 vCPUs (AMD EPYC).", "RPBE single point on a slab in our DFT code, with a search for lower electronic states, 2 runs (96 to 115 atoms): 52 to 84 s each on 16 vCPUs (AMD EPYC).", "searches for saddles and their ends with a learned potential, and not DFT (115 atoms): 19 s on one shared H100.", "rev-vdW-DF2 force constants of an adsorbate by finite differences in our DFT code, 4 runs (115 atoms): 899 to 1,144 s each on 16 vCPUs (AMD EPYC)."]}